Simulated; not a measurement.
{"formula": "Hf2C", "space_group": "R-3m", "property": "orbital make-up of the electronic states", "method": {"name": "r²SCAN, with Löwdin's projections of the states", "program": "our DFT code", "known_error": "In our tests on 61 crystals, our DFT code and VASP agreed within 0.05 eV on a centre and 1 point on a share nine times in ten, but another choice of orbitals often changes a share by 10 to 60% of itself, and typically moves a centre by 0.1 eV, or by 0.3 for an early metal's d and 0.7 for a metal's p."}, "notes": ["Our DFT code projects the states on free atoms' orbitals, made orthogonal by Löwdin's method, and our own script averages over energy, so counts and shares are approximate.", "A shell's centre is the mean energy of the middle 80% of its filled states, over all its element's atoms, and its marks are the means around their 10% and 90% points. Its count includes its share of the bonds, so a formally empty shell has one too.", "Energies are from the Fermi level, and states are counted down to −17 eV. A shell may have gaps between its marks, so its centre is a mean and needn't be a level. Weight in a distant band can pull a mark far out, and the centre too.", "Densities of states are of both spins, and are converged to about 5%, except beside narrow peaks and in dips. Those at the Fermi level are averaged over about 0.1 eV, so beside a steep edge they take in its tail.", "The rest of the states lies in shells that aren't named, such as most elements' outer s, or in no orbital, as between the atoms. Most metals' empty p shells aren't projected on, so their neighbours' counts and shares take in part of that weight.", "These states are calculated without spin–orbit coupling, which would split Hf 5d."], "structure": {"cell": {"a": 3.287, "c": 15.724}, "sites": [["Hf", "6c", 0, 0, 0.2546], ["C", "3a", 0, 0, 0]], "relaxed_in": "r²SCAN", "starting_structure": "a calculated one from the Open Quantum Materials Database"}, "values": {"filled_shells": {"Hf 5d": {"electrons_per_atom": 2.9, "centre_eV": -2.57, "lower_mark_eV": null, "upper_mark_eV": -0.6}, "C 2p": {"electrons_per_atom": 3.3, "centre_eV": -3.76, "lower_mark_eV": -5.4, "upper_mark_eV": -2.3}}, "states_at_the_fermi_level_per_eV_per_atom": 0.65, "mean_states_per_eV_per_atom_in_ranges_from_the_fermi_level": {"−1.5 to 0 eV": 0.55, "−0.3 to 0 eV": 0.41, "0 to 0.3 eV": 0.7, "0 to 1.5 eV": 0.52}, "shares_at_the_fermi_level_percent": {"Hf 5d": 85, "C 2p": 4, "the rest": 10}, "states_at_the_fermi_level_per_eV_per_atom_of_its_element": {"Hf 5d": 0.83, "C 2p": 0.087}}, "ground_state": {"method": "r²SCAN", "program": "our DFT code", "energy_above_hull_meV_per_atom": 38, "magnetic_order": "none"}, "notes_on_the_results": {"notes": ["Part of Hf 5d lies far down, among the s bands, which pull its lower mark down to −7.6 eV, so that isn't given as a value.", "Within 1.5 eV of the Fermi level the density of states, per eV and atom and averaged over about 0.1 eV, is highest (0.95) at −1.35 eV. It stays above half of that from −1.98 to −0.63 eV, which reaches beyond those 1.5 eV. Within 1.5 eV of the Fermi level it is lowest (0.28) at −0.40 eV.", "The remaining notes are on the crystal's structure and ground state.", "Another structure of this formula, one built by analogy with a form of Ti₂C, in space group Fd-3m, lies 30 meV per atom below the crystal."]}, "run_times": {"this_property": ["Our DFT code, r²SCAN single point with density of states (3 atoms, 13×13×13 k-mesh, 23×23×23 k-mesh for the density of states): 42 s on 4 vCPUs (AMD EPYC)."]}}